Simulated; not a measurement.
{"formula": "Ag2BiO3", "space_group": "Pnn2", "property": "shifts of the vibrations at Γ with pressure", "method": {"name": "harmonic modes at Γ, from force constants by perturbation theory in r²SCAN, in cells with 2% less and more volume, with the shape and atoms relaxed", "program": "The DFT code, with our own scripts for the modes and their slopes", "known_error": "In our tests on 14 insulators without moments, half of 62 measured slopes, all under 10 cm⁻¹ per GPa, were met within 0.4, and nine in ten within 1.1."}, "notes": ["A Grüneisen parameter is −d ln ν/d ln V, and a slope is that times the frequency over the bulk modulus, both at zero pressure and 0 K.", "Under 50 cm⁻¹ neither a Grüneisen parameter nor a slope counts as a value, since a small error in the forces can change them much.", "In our tests, two codes' Grüneisen parameters differed by up to 0.15 for lines above 170 cm⁻¹, and mostly by up to 0.4 for those from 90 to 150, and none under 90 was compared. For a line near 90 cm⁻¹ that pressure softens fast, they were −5.9 and −4.4.", "Polar modes are taken at their transverse frequencies.", "The vibrations are calculated without spin–orbit coupling, which can shift them with such heavy atoms.", "The remaining notes are on the crystal's structure and ground state.", "r²SCAN puts Cu's and Ag's filled d levels too high, so such a compound's gap is typically 0.8 to 1.5 eV too narrow, and can close."], "caution": "Some of these results are doubtful; see the notes after them.", "structure": {"cell": {"a": 6.041, "b": 6.302, "c": 9.595}, "sites": [["Ag", "4c", 0.0278, 0.2532, 0], ["Ag", "4c", 0.2467, 0.0011, 0.2569], ["Bi", "2a", 0, 0, 0.6459], ["Bi", "2b", 0, 0.5, 0.3554], ["O", "4c", 0.1085, 0.7139, 0.5075], ["O", "4c", 0.1738, 0.6844, 0.1968], ["O", "4c", 0.1969, 0.8214, 0.8186]], "relaxed_in": "r²SCAN", "starting_structure": "a measured one from the Crystallography Open Database"}, "values": {"highest_mode_slope_cm-1_per_GPa": 10.4, "highest_mode_gruneisen_parameter": 2.14, "least_gruneisen_parameter_of_modes_from_50_cm-1": null, "modes": [{"frequency_cm-1": 21, "symmetry": "B2", "allowed_in": "Raman and infrared", "gruneisen_parameter": null, "slope_cm-1_per_GPa": null, "kinetic_energy_and_motion": "Ag 74%, Bi 20%"}, {"frequency_cm-1": 29, "symmetry": "B1", "allowed_in": "Raman and infrared", "gruneisen_parameter": null, "slope_cm-1_per_GPa": null, "kinetic_energy_and_motion": "Ag 85%"}, {"frequency_cm-1": 41, "symmetry": "A1", "allowed_in": "Raman and infrared", "gruneisen_parameter": null, "slope_cm-1_per_GPa": null, "kinetic_energy_and_motion": "Ag 89%"}, {"frequency_cm-1": 41, "symmetry": "B1", "allowed_in": "Raman and infrared", "gruneisen_parameter": null, "slope_cm-1_per_GPa": null, "kinetic_energy_and_motion": "Ag 83%"}, {"frequency_cm-1": 43, "symmetry": "B2", "allowed_in": "Raman and infrared", "gruneisen_parameter": null, "slope_cm-1_per_GPa": null, "kinetic_energy_and_motion": "Ag 67%, O 23%"}, {"frequency_cm-1": 45, "symmetry": "A2", "allowed_in": "Raman", "gruneisen_parameter": null, "slope_cm-1_per_GPa": null, "kinetic_energy_and_motion": "Ag 97%"}, {"frequency_cm-1": 46, "symmetry": "B2", "allowed_in": "Raman and infrared", "gruneisen_parameter": null, "slope_cm-1_per_GPa": null, "kinetic_energy_and_motion": "Ag 83%"}, {"frequency_cm-1": 51, "symmetry": "B1", "allowed_in": "Raman and infrared", "gruneisen_parameter": -2.2, "slope_cm-1_per_GPa": -1.1, "kinetic_energy_and_motion": "Bi 42%, O 36%, Ag 22%"}, {"frequency_cm-1": 58, "symmetry": "B2", "allowed_in": "Raman and infrared", "gruneisen_parameter": 2.2, "slope_cm-1_per_GPa": 1.2, "kinetic_energy_and_motion": "Ag 88%"}, {"frequency_cm-1": 59, "symmetry": "B1", "allowed_in": "Raman and infrared", "gruneisen_parameter": 2.5, "slope_cm-1_per_GPa": 1.4, "kinetic_energy_and_motion": "Ag 58%, Bi 31%"}, {"frequency_cm-1": 60, "symmetry": "A2", "allowed_in": "Raman", "gruneisen_parameter": 2.4, "slope_cm-1_per_GPa": 1.4, "kinetic_energy_and_motion": "Ag 97%"}, {"frequency_cm-1": 63, "symmetry": "B1", "allowed_in": "Raman and infrared", "gruneisen_parameter": 1.0, "slope_cm-1_per_GPa": 0.6, "kinetic_energy_and_motion": "Ag 82%, Bi 16%"}, {"frequency_cm-1": 66, "symmetry": "A1", "allowed_in": "Raman and infrared", "gruneisen_parameter": 3.8, "slope_cm-1_per_GPa": 2.4, "kinetic_energy_and_motion": "Ag 81%, Bi 16%"}, {"frequency_cm-1": 69, "symmetry": "B2", "allowed_in": "Raman and infrared", "gruneisen_parameter": 0.0, "slope_cm-1_per_GPa": 0.0, "kinetic_energy_and_motion": "Ag 75%, Bi 23%"}, {"frequency_cm-1": 69, "symmetry": "A2", "allowed_in": "Raman", "gruneisen_parameter": 1.6, "slope_cm-1_per_GPa": 1.1, "kinetic_energy_and_motion": "Ag 66%, Bi 28%"}, {"frequency_cm-1": 79, "symmetry": "B1", "allowed_in": "Raman and infrared", "gruneisen_parameter": 2.0, "slope_cm-1_per_GPa": 1.5, "kinetic_energy_and_motion": "Ag 92%"}, {"frequency_cm-1": 80, "symmetry": "A2", "allowed_in": "Raman", "gruneisen_parameter": 0.3, "slope_cm-1_per_GPa": 0.3, "kinetic_energy_and_motion": "Ag 83%"}, {"frequency_cm-1": 81, "symmetry": "A1", "allowed_in": "Raman and infrared", "gruneisen_parameter": 0.3, "slope_cm-1_per_GPa": 0.3, "kinetic_energy_and_motion": "Ag 75%, Bi 16%"}, {"frequency_cm-1": 81, "symmetry": "B2", "allowed_in": "Raman and infrared", "gruneisen_parameter": 1.4, "slope_cm-1_per_GPa": 1.1, "kinetic_energy_and_motion": "Bi 55%, Ag 36%"}, {"frequency_cm-1": 90, "symmetry": "A1", "allowed_in": "Raman and infrared", "gruneisen_parameter": 1.9, "slope_cm-1_per_GPa": 1.7, "kinetic_energy_and_motion": "Ag 88%"}, {"frequency_cm-1": 96, "symmetry": "A2", "allowed_in": "Raman", "gruneisen_parameter": 1.9, "slope_cm-1_per_GPa": 1.8, "kinetic_energy_and_motion": "Ag 97%"}, {"frequency_cm-1": 99, "symmetry": "A1", "allowed_in": "Raman and infrared", "gruneisen_parameter": 2.1, "slope_cm-1_per_GPa": 2.0, "kinetic_energy_and_motion": "Ag 91%"}, {"frequency_cm-1": 99, "symmetry": "B1", "allowed_in": "Raman and infrared", "gruneisen_parameter": 0.4, "slope_cm-1_per_GPa": 0.4, "kinetic_energy_and_motion": "Bi 49%, O 42%"}, {"frequency_cm-1": 104, "symmetry": "B2", "allowed_in": "Raman and infrared", "gruneisen_parameter": 1.6, "slope_cm-1_per_GPa": 1.6, "kinetic_energy_and_motion": "Bi 61%, O 20%, Ag 19%"}, {"frequency_cm-1": 109, "symmetry": "A2", "allowed_in": "Raman", "gruneisen_parameter": -0.2, "slope_cm-1_per_GPa": -0.2, "kinetic_energy_and_motion": "Bi 78%"}, {"frequency_cm-1": 117, "symmetry": "B2", "allowed_in": "Raman and infrared", "gruneisen_parameter": 2.9, "slope_cm-1_per_GPa": 3.2, "kinetic_energy_and_motion": "O 41%, Bi 41%, Ag 18%"}, {"frequency_cm-1": 122, "symmetry": "B1", "allowed_in": "Raman and infrared", "gruneisen_parameter": 2.3, "slope_cm-1_per_GPa": 2.7, "kinetic_energy_and_motion": "Bi 44%, Ag 44%"}, {"frequency_cm-1": 125, "symmetry": "A1", "allowed_in": "Raman and infrared", "gruneisen_parameter": 1.0, "slope_cm-1_per_GPa": 1.2, "kinetic_energy_and_motion": "Ag 61%, O 22%, Bi 17%"}, {"frequency_cm-1": 128, "symmetry": "A2", "allowed_in": "Raman", "gruneisen_parameter": 1.6, "slope_cm-1_per_GPa": 2.0, "kinetic_energy_and_motion": "Bi 56%, Ag 32%"}, {"frequency_cm-1": 132, "symmetry": "A2", "allowed_in": "Raman", "gruneisen_parameter": 1.1, "slope_cm-1_per_GPa": 1.4, "kinetic_energy_and_motion": "Ag 86%"}, {"frequency_cm-1": 138, "symmetry": "A1", "allowed_in": "Raman and infrared", "gruneisen_parameter": 1.0, "slope_cm-1_per_GPa": 1.3, "kinetic_energy_and_motion": "Bi 47%, Ag 41%"}, {"frequency_cm-1": 157, "symmetry": "B1", "allowed_in": "Raman and infrared", "gruneisen_parameter": 1.4, "slope_cm-1_per_GPa": 2.0, "kinetic_energy_and_motion": "Bi 76%, Ag 18%"}, {"frequency_cm-1": 173, "symmetry": "B2", "allowed_in": "Raman and infrared", "gruneisen_parameter": 1.71, "slope_cm-1_per_GPa": 2.8, "kinetic_energy_and_motion": "Bi 68%, Ag 26%"}, {"frequency_cm-1": 185, "symmetry": "B2", "allowed_in": "Raman and infrared", "gruneisen_parameter": 0.63, "slope_cm-1_per_GPa": 1.1, "kinetic_energy_and_motion": "Bi 43%, Ag 43%"}, {"frequency_cm-1": 190, "symmetry": "A1", "allowed_in": "Raman and infrared", "gruneisen_parameter": null, "slope_cm-1_per_GPa": null, "kinetic_energy_and_motion": "O 73%, Bi 25%"}, {"frequency_cm-1": 193, "symmetry": "B1", "allowed_in": "Raman and infrared", "gruneisen_parameter": 0.97, "slope_cm-1_per_GPa": 1.8, "kinetic_energy_and_motion": "Bi 56%, Ag 35%"}, {"frequency_cm-1": 194, "symmetry": "A2", "allowed_in": "Raman", "gruneisen_parameter": 0.84, "slope_cm-1_per_GPa": 1.6, "kinetic_energy_and_motion": "O 80%, Bi 16%"}, {"frequency_cm-1": 261, "symmetry": "B2", "allowed_in": "Raman and infrared", "gruneisen_parameter": 1.76, "slope_cm-1_per_GPa": 4.4, "kinetic_energy_and_motion": "O 93%; stretches Bi–O"}, {"frequency_cm-1": 269, "symmetry": "B1", "allowed_in": "Raman and infrared", "gruneisen_parameter": 2.03, "slope_cm-1_per_GPa": 5.2, "kinetic_energy_and_motion": "O 87%; stretches Bi–O"}, {"frequency_cm-1": 283, "symmetry": "B1", "allowed_in": "Raman and infrared", "gruneisen_parameter": 1.97, "slope_cm-1_per_GPa": 5.3, "kinetic_energy_and_motion": "O 96%; stretches Bi–O"}, {"frequency_cm-1": 286, "symmetry": "A2", "allowed_in": "Raman", "gruneisen_parameter": 1.76, "slope_cm-1_per_GPa": 4.8, "kinetic_energy_and_motion": "O 94%; stretches Ag–O and Bi–O"}, {"frequency_cm-1": 304, "symmetry": "A1", "allowed_in": "Raman and infrared", "gruneisen_parameter": 1.78, "slope_cm-1_per_GPa": 5.2, "kinetic_energy_and_motion": "O 90%; stretches Bi–O"}, {"frequency_cm-1": 307, "symmetry": "B2", "allowed_in": "Raman and infrared", "gruneisen_parameter": 1.48, "slope_cm-1_per_GPa": 4.3, "kinetic_energy_and_motion": "O 92%; stretches Bi–O"}, {"frequency_cm-1": 310, "symmetry": "B1", "allowed_in": "Raman and infrared", "gruneisen_parameter": 1.4, "slope_cm-1_per_GPa": 4.1, "kinetic_energy_and_motion": "O 97%; stretches Ag–O"}, {"frequency_cm-1": 312, "symmetry": "A1", "allowed_in": "Raman and infrared", "gruneisen_parameter": 1.65, "slope_cm-1_per_GPa": 4.9, "kinetic_energy_and_motion": "O 92%; stretches Ag–O and Bi–O"}, {"frequency_cm-1": 328, "symmetry": "B2", "allowed_in": "Raman and infrared", "gruneisen_parameter": 1.72, "slope_cm-1_per_GPa": 5.4, "kinetic_energy_and_motion": "O 96%; stretches Ag–O"}, {"frequency_cm-1": 335, "symmetry": "A2", "allowed_in": "Raman", "gruneisen_parameter": 1.15, "slope_cm-1_per_GPa": 3.7, "kinetic_energy_and_motion": "O 97%; stretches Ag–O and Bi–O"}, {"frequency_cm-1": 346, "symmetry": "A1", "allowed_in": "Raman and infrared", "gruneisen_parameter": 1.39, "slope_cm-1_per_GPa": 4.6, "kinetic_energy_and_motion": "O 100%; stretches Ag–O"}, {"frequency_cm-1": 346, "symmetry": "B2", "allowed_in": "Raman and infrared", "gruneisen_parameter": 1.46, "slope_cm-1_per_GPa": 4.8, "kinetic_energy_and_motion": "O 97%; stretches Ag–O and Bi–O"}, {"frequency_cm-1": 360, "symmetry": "B2", "allowed_in": "Raman and infrared", "gruneisen_parameter": 1.74, "slope_cm-1_per_GPa": 6.0, "kinetic_energy_and_motion": "O 95%; stretches Ag–O and Bi–O"}, {"frequency_cm-1": 362, "symmetry": "A2", "allowed_in": "Raman", "gruneisen_parameter": 1.72, "slope_cm-1_per_GPa": 5.9, "kinetic_energy_and_motion": "O 96%; stretches Ag–O and Bi–O"}, {"frequency_cm-1": 377, "symmetry": "B1", "allowed_in": "Raman and infrared", "gruneisen_parameter": 1.24, "slope_cm-1_per_GPa": 4.5, "kinetic_energy_and_motion": "O 97%; stretches Bi–O and Ag–O"}, {"frequency_cm-1": 388, "symmetry": "A1", "allowed_in": "Raman and infrared", "gruneisen_parameter": 1.49, "slope_cm-1_per_GPa": 5.5, "kinetic_energy_and_motion": "O 98%; stretches Ag–O and Bi–O"}, {"frequency_cm-1": 389, "symmetry": "B1", "allowed_in": "Raman and infrared", "gruneisen_parameter": 1.55, "slope_cm-1_per_GPa": 5.8, "kinetic_energy_and_motion": "O 94%; stretches Ag–O"}, {"frequency_cm-1": 407, "symmetry": "A1", "allowed_in": "Raman and infrared", "gruneisen_parameter": 1.28, "slope_cm-1_per_GPa": 5.0, "kinetic_energy_and_motion": "O 98%; stretches Bi–O"}, {"frequency_cm-1": 418, "symmetry": "A2", "allowed_in": "Raman", "gruneisen_parameter": 1.1, "slope_cm-1_per_GPa": 4.4, "kinetic_energy_and_motion": "O 98%; stretches Ag–O and Bi–O"}, {"frequency_cm-1": 430, "symmetry": "A2", "allowed_in": "Raman", "gruneisen_parameter": 1.14, "slope_cm-1_per_GPa": 4.7, "kinetic_energy_and_motion": "O 95%; stretches Bi–O"}, {"frequency_cm-1": 440, "symmetry": "B2", "allowed_in": "Raman and infrared", "gruneisen_parameter": 1.32, "slope_cm-1_per_GPa": 5.5, "kinetic_energy_and_motion": "O 87%; stretches Ag–O"}, {"frequency_cm-1": 442, "symmetry": "B1", "allowed_in": "Raman and infrared", "gruneisen_parameter": 1.4, "slope_cm-1_per_GPa": 5.9, "kinetic_energy_and_motion": "O 89%; stretches Ag–O and Bi–O"}, {"frequency_cm-1": 449, "symmetry": "A1", "allowed_in": "Raman and infrared", "gruneisen_parameter": 1.07, "slope_cm-1_per_GPa": 4.6, "kinetic_energy_and_motion": "O 88%; stretches Ag–O"}, {"frequency_cm-1": 450, "symmetry": "A2", "allowed_in": "Raman", "gruneisen_parameter": 1.2, "slope_cm-1_per_GPa": 5.2, "kinetic_energy_and_motion": "O 89%; stretches Ag–O"}, {"frequency_cm-1": 458, "symmetry": "B1", "allowed_in": "Raman and infrared", "gruneisen_parameter": 1.57, "slope_cm-1_per_GPa": 6.8, "kinetic_energy_and_motion": "O 96%; stretches Bi–O"}, {"frequency_cm-1": 461, "symmetry": "B2", "allowed_in": "Raman and infrared", "gruneisen_parameter": 1.51, "slope_cm-1_per_GPa": 6.7, "kinetic_energy_and_motion": "O 97%; stretches Bi–O"}, {"frequency_cm-1": 469, "symmetry": "B1", "allowed_in": "Raman and infrared", "gruneisen_parameter": 1.61, "slope_cm-1_per_GPa": 7.2, "kinetic_energy_and_motion": "O 97%; stretches Bi–O"}, {"frequency_cm-1": 486, "symmetry": "A1", "allowed_in": "Raman and infrared", "gruneisen_parameter": 1.91, "slope_cm-1_per_GPa": 8.9, "kinetic_energy_and_motion": "O 100%; stretches Bi–O"}, {"frequency_cm-1": 487, "symmetry": "B2", "allowed_in": "Raman and infrared", "gruneisen_parameter": 1.57, "slope_cm-1_per_GPa": 7.3, "kinetic_energy_and_motion": "O 97%; stretches Bi–O"}, {"frequency_cm-1": 487, "symmetry": "A2", "allowed_in": "Raman", "gruneisen_parameter": 1.53, "slope_cm-1_per_GPa": 7.1, "kinetic_energy_and_motion": "O 100%; stretches Bi–O and Ag–O"}, {"frequency_cm-1": 494, "symmetry": "A1", "allowed_in": "Raman and infrared", "gruneisen_parameter": 1.66, "slope_cm-1_per_GPa": 7.8, "kinetic_energy_and_motion": "O 98%; stretches Bi–O"}, {"frequency_cm-1": 511, "symmetry": "A2", "allowed_in": "Raman", "gruneisen_parameter": 2.14, "slope_cm-1_per_GPa": 10.4, "kinetic_energy_and_motion": "O 96%; stretches Bi–O"}], "bulk_modulus_GPa": 105, "percent_change_of_axes_for_1_percent_of_volume": {"a": 0.35, "b": 0.05, "c": 0.61}}, "ground_state": {"method": "r²SCAN", "program": "dft", "energy_above_hull_meV_per_atom": 0, "magnetic_order": "none"}, "notes_on_the_results": {"notes": ["The lines at 41, 45 and 190 cm⁻¹ move too unevenly on the two sides to have a single slope. Squeezing and stretching give Grüneisen parameters of 3.59 and −0.30 at 41 cm⁻¹; 4.96 and 1.61 at 45 cm⁻¹; 1.64 and 0.85 at 190 cm⁻¹. Any other figure for such a line is the mean of the two sides', and counts as no value.", "In its harmonic spectrum, by frozen waves, a mode at Γ or on the zone's boundary is too soft, beside the calculation's noise, to be sure of its frequency or that it's real."]}, "run_times": {"this_property": ["r²SCAN relaxation in a fixed cell, 8 runs (24 atoms, 96 k-points): from 27 s (1 step) to 96 s (7 steps) on 16 vCPUs (AMD EPYC), summing to 8.3 min.", "r²SCAN DFPT Γ-point phonons with their ground state, 4 runs (24 atoms): from 3.3 min (72 k-points) to 15 min (240 k-points) on 16 vCPUs (Intel Xeon), summing to 43 min.", "Together these used 14 vCPU-hours."]}}